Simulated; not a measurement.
{"material": "amorphous SiO₂/largely crystalline HfO₂ with an oxide layer of V, at 3.6×10¹⁴ cations/cm²", "family": "thinner and thicker dipole layers between amorphous silica and largely crystalline hafnia", "design": {"dopant": "V", "codopant": null, "share": 50, "cations": 4}, "added_cations_1e14_per_cm2": {"V": 3.63}, "method": "Learned potentials made this structure. NEP89 quenched the two films, and PET-MAD relaxed them, and then, with every mass set to 25 u, melted the middle of the stack at 5000 K, held it at 3200 K for 4.5 ps, cooled it to 1400 K in 9 ps and then to 100 K, and relaxed it. r²SCAN at 500 eV (PAW, Γ point, dipole correction) then relaxed it for up to 12 steps, towards 0.12 eV/Å. Atoms tagged 0 stayed where the potentials put them, and those tagged 2 moved as one body. The undoped stacks' and crystalline oxides' values were calculated beforehand in the DFT code, with the same PAW files. A threshold shift is the vacuum step of a blank, which is the same stack with a layer of HfO₂, less this stack's. The blank's layer has as many cations as this one. What HSE06 adds to the blank is taken from a blank with eight. No cell was tested for whether bonds still join the silica to the hafnia.", "check_against_measurements": "At this dose the method failed its check. With La, Al and Y, mean shifts from the blank were 0.165 V off, where predicting no shift gives 0.166, though the three came out in the measured order. From the stack with no layer, which wasn't the check's zero, they were 0.05 V off. The measured values were interpolated or scaled from other doses, and the other elements and quantities are unchecked at this one. No measured shift was compared for V.", "limits": "There is no silicon channel, gate metal or fixed charge, and the layer was put at the interface by hand. The potentials have no explicit long-range electrostatics. PET-MAD's energies favour large dipoles more than r²SCAN's do, so it probably exaggerates differences between layers. The slab's free faces can set its gap. The melt's height is fixed by an assumed volume for each oxide, which the added thickness mostly repeats.", "note": "This is one small glass. Its step scatters from glass to glass by 0.6 to 1.2 V, depending on the layer, so only the mean of many is a prediction. A state's shares are as the DFT code divides it among the atoms, and another division would give other shares.", "zero_of_the_shifts": "The blank only adds HfO₂ to HfO₂, which should shift nothing, yet its vacuum step lies 0.21 ± 0.05 V from that of the stack with no layer, for an unknown cause. So the zero of these shifts is unsure by about that much, and those from the blank were mostly more negative than the measured ones. This layer's mean shift is negative from the blank and positive from the stack with no layer, so the calculation doesn't show which way it moves a threshold.", "threshold_shift_of_all_cells_V": {"mean": -0.183, "standard_error": 0.064, "cells": 127, "mean_from_the_stack_with_no_layer": 0.032}, "r2SCAN": {"vacuum_step_hafnia_less_silica_eV": -0.563, "slab_gap_eV": 1.781, "highest_filled_state_shares": {"Si": 0.0, "O": 0.96, "Hf": 0.04, "V": 0.0}, "lowest_empty_state_shares": {"Si": 0.01, "O": 0.28, "Hf": 0.02, "V": 0.69}, "threshold_shift_V": -1.093, "largest_force_left_eV_per_angstrom": 0.827, "dopants": {"V": {"effective_coordination_number": 3.77, "oxygen_bond_angstrom": 1.706, "share_of_its_oxygens_on_Si": 0.2, "share_of_its_oxygens_on_Hf": 0.67}}, "Si_O_Si_bridges": 44, "oxygens_on_one_Si": 8, "O_O_bonds": 0}, "structure_from_the_learned_potentials": {"cell_angstrom": [10.5, 10.5, 28.0], "elements": "Si O O Si O O Si O O O O O O O O O O O Si Si O Si O O O O Si Si O O Si O O Si Si O Si O Si Si O O O O Si Si O O O O O O O Si Si O O O Si Si Si O O Si O O O Si O O O Si O O O O Hf O O O O Hf O O O O Hf O O O O O O Hf O Hf O O Hf O O O O Hf Hf Hf Hf Hf O Hf Hf Hf Hf O Hf Hf Hf O Hf O O O O Hf O Hf O O O O O O O O O O Hf O O Hf O Hf O O O O O V O O V V O O O V O O", "tags": "00100110100011011001000010011011101100100111100001101101110010010111010111121121111211222212122221221222112121112122112211122111221212221122211211111111111111", "positions_angstrom": [[9.808, 4.388, 5.891], [6.827, 3.411, 7.685], [9.687, 6.911, 11.828], [0.954, 9.727, 6.338], [6.502, 7.398, 5.342], [4.87, 6.738, 9.792], [2.988, 4.502, 9.109], [2.878, 5.903, 8.247], [8.667, 7.609, 9.651], [0.759, 0.532, 5.353], [5.803, 4.938, 5.894], [9.678, 7.114, 7.346], [1.134, 3.331, 18.368], [6.127, 1.698, 9.471], [9.866, 4.404, 7.506], [3.05, 8.389, 8.995], [7.941, 2.118, 11.314], [4.779, 7.23, 7.179], [6.358, 0.833, 6.326], [7.39, 1.007, 10.271], [8.28, 4.0, 5.497], [10.03, 7.358, 5.783], [0.396, 3.266, 5.398], [7.738, 0.859, 7.225], [5.064, 6.179, 12.376], [0.888, 8.255, 5.657], [6.811, 3.658, 6.088], [10.113, 7.196, 10.282], [2.775, 9.859, 11.107], [4.859, 0.7, 7.042], [0.002, 4.386, 8.977], [2.849, 7.263, 11.41], [1.914, 0.913, 17.26], [3.263, 0.778, 7.477], [5.874, 3.261, 8.981], [3.364, 4.823, 10.671], [3.914, 7.117, 8.522], [10.159, 9.804, 7.36], [7.184, 9.985, 12.785], [6.037, 6.415, 6.538], [4.265, 3.652, 8.504], [10.346, 5.081, 14.168], [6.684, 4.122, 10.172], [1.527, 3.777, 9.012], [4.08, 6.214, 11.138], [0.844, 1.93, 6.203], [7.196, 6.24, 7.696], [6.655, 10.052, 5.345], [10.175, 5.834, 5.216], [0.884, 1.129, 10.825], [0.191, 5.864, 9.63], [2.39, 1.992, 6.766], [0.722, 8.365, 10.265], [2.496, 0.858, 10.542], [7.415, 8.677, 5.74], [0.515, 3.298, 12.422], [9.358, 3.663, 9.843], [3.128, 0.988, 9.078], [9.21, 0.554, 7.872], [8.287, 7.394, 8.114], [1.317, 1.918, 12.233], [6.299, 2.237, 5.482], [8.869, 8.301, 5.095], [2.337, 8.459, 10.457], [10.222, 1.77, 7.403], [8.605, 4.426, 12.228], [6.801, 10.367, 11.265], [8.112, 3.664, 10.876], [7.6, 8.695, 7.382], [8.688, 0.467, 9.421], [2.43, 9.941, 7.006], [9.725, 3.833, 13.277], [6.172, 5.233, 19.251], [10.178, 10.228, 15.695], [5.94, 10.365, 18.99], [6.216, 9.025, 22.894], [3.408, 7.662, 16.098], [3.474, 9.338, 14.618], [2.718, 9.028, 22.896], [9.698, 5.633, 19.223], [6.483, 7.983, 18.88], [5.414, 9.852, 15.264], [9.151, 2.645, 14.189], [4.463, 6.622, 20.891], [4.789, 4.841, 16.722], [4.742, 0.99, 16.046], [4.461, 2.624, 22.467], [9.714, 6.586, 22.852], [0.965, 9.347, 21.082], [2.714, 3.773, 22.905], [6.671, 4.921, 14.337], [6.212, 1.332, 22.838], [2.505, 6.177, 14.9], [2.715, 10.462, 21.362], [0.957, 1.377, 20.882], [6.217, 10.463, 21.365], [4.46, 1.372, 20.882], [9.07, 10.326, 18.589], [9.716, 10.466, 21.368], [9.716, 9.03, 22.9], [7.252, 10.028, 16.518], [4.466, 9.345, 21.076], [7.965, 1.376, 20.886], [4.466, 7.878, 22.472], [0.452, 9.888, 17.576], [4.275, 0.814, 17.994], [0.962, 2.624, 22.472], [4.525, 8.477, 19.051], [6.209, 3.773, 22.895], [0.988, 6.38, 18.784], [7.846, 6.365, 18.681], [6.568, 4.208, 16.114], [7.967, 7.879, 22.473], [4.279, 2.697, 18.422], [6.213, 5.213, 21.371], [2.713, 5.214, 21.378], [1.478, 9.83, 14.59], [7.234, 2.374, 16.334], [0.965, 7.881, 22.477], [9.713, 1.334, 22.843], [1.672, 3.59, 15.67], [0.644, 8.271, 18.642], [9.963, 2.038, 16.833], [9.715, 5.216, 21.379], [7.968, 6.625, 20.89], [8.543, 1.268, 15.475], [8.541, 8.048, 17.696], [3.131, 10.03, 19.16], [7.965, 4.099, 21.085], [7.969, 9.347, 21.08], [2.591, 5.203, 19.32], [2.715, 6.586, 22.848], [8.762, 9.47, 12.683], [2.711, 1.331, 22.833], [0.964, 4.1, 21.09], [6.218, 6.583, 22.843], [6.272, 6.749, 13.81], [1.698, 8.781, 16.348], [4.46, 4.096, 21.08], [7.963, 2.627, 22.472], [9.712, 3.776, 22.904], [4.363, 4.608, 18.604], [3.41, 7.11, 18.03], [0.961, 6.627, 20.894], [2.911, 1.967, 11.694], [5.298, 7.496, 15.329], [4.56, 9.183, 17.086], [1.074, 2.494, 17.034], [7.087, 0.501, 14.06], [0.688, 5.879, 16.773], [9.485, 7.971, 13.169], [1.182, 5.209, 15.332], [0.575, 8.302, 13.712], [7.8, 5.354, 17.024], [6.174, 8.851, 13.323], [7.628, 9.451, 18.113], [1.24, 0.999, 13.558], [8.33, 7.27, 14.135]]}, "structure_after_r2SCAN": {"cell_angstrom": [10.5, 10.5, 28.0], "elements": "Si O O Si O O Si O O O O O O O O O O O Si Si O Si O O O O Si Si O O Si O O Si Si O Si O Si Si O O O O Si Si O O O O O O O Si Si O O O Si Si Si O O Si O O O Si O O O Si O O O O Hf O O O O Hf O O O O Hf O O O O O O Hf O Hf O O Hf O O O O Hf Hf Hf Hf Hf O Hf Hf Hf Hf O Hf Hf Hf O Hf O O O O Hf O Hf O O O O O O O O O O Hf O O Hf O Hf O O O O O V O O V V O O O V O O", "tags": "00100110100011011001000010011011101100100111100001101101110010010111010111121121111211222212122221221222112121112122112211122111221212221122211211111111111111", "positions_angstrom": [[9.808, 4.388, 5.891], [6.827, 3.411, 7.685], [9.766, 6.953, 11.873], [0.954, 9.727, 6.338], [6.502, 7.398, 5.342], [4.859, 6.747, 9.795], [2.983, 4.504, 9.114], [2.878, 5.903, 8.247], [8.663, 7.588, 9.657], [0.759, 0.532, 5.353], [5.803, 4.938, 5.894], [9.678, 7.114, 7.346], [1.571, 3.091, 18.096], [6.107, 1.68, 9.45], [9.866, 4.404, 7.506], [3.038, 8.386, 8.973], [7.933, 2.108, 11.26], [4.779, 7.23, 7.179], [6.358, 0.833, 6.326], [7.354, 0.974, 10.269], [8.28, 4.0, 5.497], [10.03, 7.358, 5.783], [0.396, 3.266, 5.398], [7.738, 0.859, 7.225], [5.032, 6.235, 12.387], [0.888, 8.255, 5.657], [6.811, 3.658, 6.088], [10.115, 7.209, 10.312], [2.758, 9.862, 11.083], [4.859, 0.7, 7.042], [-0.007, 4.414, 8.985], [2.808, 7.255, 11.371], [1.895, 0.928, 16.574], [3.263, 0.778, 7.477], [5.855, 3.244, 8.966], [3.377, 4.821, 10.668], [3.914, 7.117, 8.522], [10.159, 9.804, 7.36], [7.064, 9.936, 12.823], [6.037, 6.415, 6.538], [4.265, 3.652, 8.504], [10.111, 5.049, 14.093], [6.624, 4.115, 10.152], [1.515, 3.787, 9.018], [4.064, 6.228, 11.14], [0.844, 1.93, 6.203], [7.196, 6.24, 7.696], [6.655, 10.052, 5.345], [10.175, 5.834, 5.216], [0.817, 1.086, 10.752], [0.202, 5.885, 9.638], [2.39, 1.992, 6.766], [0.703, 8.392, 10.216], [2.445, 0.854, 10.532], [7.415, 8.677, 5.74], [0.346, 3.233, 12.377], [9.321, 3.715, 9.84], [3.112, 1.003, 9.078], [9.21, 0.554, 7.872], [8.287, 7.394, 8.114], [1.172, 1.863, 12.192], [6.299, 2.237, 5.482], [8.869, 8.301, 5.095], [2.314, 8.466, 10.43], [10.222, 1.77, 7.403], [8.44, 4.41, 12.225], [6.731, 10.38, 11.296], [8.05, 3.662, 10.84], [7.6, 8.695, 7.382], [8.649, 0.422, 9.411], [2.43, 9.941, 7.006], [9.553, 3.753, 13.237], [5.399, 5.346, 19.155], [10.053, 10.344, 15.961], [5.227, 10.464, 19.043], [5.459, 9.087, 22.792], [3.247, 7.565, 16.047], [3.279, 9.336, 14.633], [1.961, 9.09, 22.794], [8.917, 5.489, 19.128], [5.999, 8.08, 18.821], [5.208, 9.817, 15.242], [9.0, 2.558, 14.135], [3.706, 6.685, 20.789], [4.103, 5.037, 16.484], [4.673, 1.06, 15.957], [3.704, 2.687, 22.365], [8.958, 6.648, 22.75], [0.208, 9.409, 20.98], [1.958, 3.835, 22.803], [6.176, 4.758, 14.427], [5.455, 1.394, 22.736], [2.144, 6.349, 14.746], [1.958, 10.524, 21.26], [0.2, 1.439, 20.78], [5.46, 10.525, 21.263], [3.704, 1.434, 20.78], [8.742, 10.191, 18.794], [8.959, 10.529, 21.266], [8.959, 9.092, 22.798], [7.012, 10.013, 16.639], [3.709, 9.407, 20.974], [7.208, 1.438, 20.784], [3.71, 7.941, 22.37], [0.54, 9.813, 17.814], [3.944, 0.971, 17.809], [0.205, 2.687, 22.37], [4.074, 8.585, 18.971], [5.453, 3.836, 22.793], [0.187, 6.231, 18.711], [7.129, 6.308, 18.598], [5.882, 3.978, 16.155], [7.211, 7.941, 22.371], [4.375, 2.874, 18.05], [5.456, 5.275, 21.269], [1.956, 5.276, 21.276], [1.326, 9.981, 14.82], [7.118, 2.392, 16.376], [0.208, 7.943, 22.375], [8.956, 1.396, 22.741], [1.649, 3.656, 15.344], [0.133, 8.123, 18.522], [9.954, 2.31, 16.7], [8.958, 5.278, 21.277], [7.211, 6.687, 20.788], [8.4, 1.285, 15.549], [8.142, 7.911, 17.714], [2.298, 10.175, 18.884], [7.209, 4.161, 20.983], [7.212, 9.41, 20.978], [1.887, 5.334, 19.205], [1.958, 6.648, 22.746], [8.623, 9.374, 12.695], [1.954, 1.394, 22.731], [0.207, 4.162, 20.988], [5.461, 6.645, 22.741], [6.161, 6.652, 13.942], [1.58, 8.75, 16.472], [3.703, 4.158, 20.978], [7.206, 2.689, 22.37], [8.955, 3.838, 22.802], [3.662, 4.784, 18.376], [3.319, 7.023, 17.966], [0.204, 6.69, 20.792], [2.783, 1.96, 11.71], [5.183, 7.545, 15.401], [4.189, 9.276, 17.044], [1.109, 2.514, 16.667], [7.008, 0.449, 14.102], [0.391, 5.714, 16.699], [9.371, 7.923, 13.25], [0.958, 5.239, 15.195], [0.274, 8.385, 14.016], [7.019, 5.295, 16.953], [6.03, 8.815, 13.354], [7.375, 9.341, 18.173], [1.06, 0.929, 13.499], [8.179, 7.167, 14.152]]}, "run_times": ["melt and quench of 2 cells with the learned potential PET-MAD, 64 runs (158 atoms): 4,164 to 5,514 s each on 4 vCPUs (AMD EPYC).", "r²SCAN relaxation, 128 runs (158 atoms): 107 to 878 s each on 16 vCPUs (AMD EPYC, Intel Xeon).", "HSE06 single point, 4 runs (158 atoms): 490 to 1,251 s each on 16 vCPUs (AMD EPYC, Intel Xeon)."]}